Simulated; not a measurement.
{"material": "C2/m CuAl(001) on P6/mmm NbAu₂(10-10)", "family": "joints between two conductors", "design": {"substrate": "NbAu2", "film": "CuAl", "fit": 1}, "method": "One abrupt interface between two stoichiometric slabs in vacuum, at 0 K, with the film strained to the substrate. Indices are on the axes of each space group's standard setting. Each crystal was relaxed beforehand in r²SCAN+rVV10 in VASP. The learned potential PET-MAD ranked its faces and endings, and with D3 chose the arrangement, and but for magnetic metals and some other magnets set the film's thinning and inner displacements and each slab's far face, which DFT holds as they are. r²SCAN+rVV10 in our DFT code (PAW, 480 eV, dipole correction) relaxed up to 6 Å on each side of the interface, and the same atoms of each slab alone, for up to three pairs of endings. The values are those of the pair with the highest work of separation less the cost of its two cuts, which is the potential's less what the bare slabs gain in DFT.", "check_against_measurements": {"summary": "The works were compared with published values for 30 pairs. The 6 pairs of solid elements, whose values rest on estimated surface energies, were 0.27 J/m² off (root mean square), but the 24 of a metal on a carbide, nitride or boride, mostly measured as liquid drops and then raised by 28% (the median by which the solid metals' calculated surface energies exceed their liquids' measured surface tensions), were 1.3 J/m² too high on average, and their differences hardly beat predicting none (1.15 against 1.26 J/m²). The work functions of 41 faces, nearly all of elements, were 0.31 eV off, and 0.11 eV too low on average. Works between other compounds, and the distance, are unchecked. About a fifth of the library was added after this comparison: most of its magnets, ordered alloys and semimetals, every crystal of over 24 atoms, and those with Pr, Nd or a noble gas.", "properties": {"work of separation": {"bar": "missed, with an error in a change of 1.18 J/m², against a bar of 0.45 and 1.44 for predicting no change", "least_change_taken_as_resolved": "1.45 J/m²"}, "contact potential": {"bar": "missed, with an error in a change of 0.41 eV, against a bar of 0.30 and 0.82 for predicting no change", "least_change_taken_as_resolved": "0.45 eV"}}}, "warnings": ["Nothing tests how far the two crystals would react in time, or whether this interface could be grown. Other faces, endings or oxygen contents can give very different values."], "substrate": {"formula": "NbAu2", "space_group": "P6/mmm", "lattice_lengths_A": [4.65, 4.65, 2.733], "face": "(10-10)", "cells_in_the_ending": 1, "outer_planes_before_relaxing": "Nb, Au at 1.3 Å, Au at 2.7 Å", "on_the_relaxed_bare_face": "each element's outermost atom lies at a depth of 0.0 Å for Nb and 0.9 Å for Au", "bare_work_function_eV": 4.06}, "film": {"formula": "CuAl", "space_group": "C2/m", "lattice_lengths_A": [11.932, 4.062, 6.834], "face": "(001)", "cells_in_the_ending": 1, "outer_planes_before_relaxing": "CuAl₂, Cu₂ at 1.3 Å, Al₂ at 2.7 Å", "on_the_relaxed_bare_face": "each element's outermost atom lies at a depth of 0.0 Å for Al and 0.0 Å for Cu", "note": "The lattice lengths are the unstrained crystal's, and the bare levels the strained film's.", "bare_work_function_eV": 3.9}, "fit": "5 cells of CuAl(001) on 9 of NbAu₂(10-10), with [130] along [0001], in 114.4 Å² and 231 atoms; the film is strained by −1.4% and −4.2% in the plane and +2.4% along its normal", "values": {"work_of_separation_J_per_m2": 3.82, "shortest_distance_across_A": 2.6, "contact_potential_eV": -0.16}, "standard_errors": {}, "definitions": {"work_of_separation_J_per_m2": "The energy to part the interface into two relaxed slabs, with the film still strained.", "shortest_distance_across_A": "The shortest distance between an atom of the substrate and one of the film.", "contact_potential_eV": "The film's work function less the substrate's, on the bare faces that join."}, "search": ["the learned potential PET-MAD, with D3's dispersion, relaxed 72 placings of 9 pairs of endings, and has a work of separation of 4.17 J/m² for this one", "NbAu₂ ends, before relaxing and in one cell of its face, in Nb, Au at 1.3 Å, Au at 2.7 Å", "CuAl ends, before relaxing and in one cell of its face, in CuAl₂, Cu₂ at 1.3 Å, Al₂ at 2.7 Å"], "other_endings": ["in the same DFT with CuAl ending in Cu₂, Al₂ at 1.4 Å, Al at 1.7 Å, Cu₂ at 3.0 Å, which ranks 0.21 J/m² behind: contact potential +0.43 eV and work of separation 3.61 J/m², with a bare work function of 4.49 eV for CuAl and Cu–Nb nearest across (its joined cell's furthest atom, of Cu, moved 0.58 Å)", "in the same DFT with CuAl ending in Cu₂, CuAl₂ at 1.3 Å, Cu₂ at 2.7 Å, which ranks 0.36 J/m² behind: contact potential +0.76 eV and work of separation 3.56 J/m², with a bare work function of 4.83 eV for CuAl and Cu–Nb nearest across (its joined cell's furthest atom, of Cu, moved 0.45 Å)"], "bonding": "shortest distance across 2.60 Å (Al–Nb, the film's atom first); contacts within 1.17 times their covalent radii and 0.7 Å of both atoms' shortest: Al–Nb 21.0 per nm² at 2.60–3.30 Å, Cu–Nb 15.7 per nm² at 2.61–3.46 Å, Al–Au 5.2 per nm² at 2.65–2.76 Å, Cu–Au 1.7 per nm² at 2.67–2.88 Å", "structure": {"cell_A": [[-8.2, 0.0, 0.0], [-2.734, -13.951, 0.0], [0.0, 0.0, 43.2]], "symbols": "Au Au Nb Au Au Nb Au Au Nb Au Au Nb Au Au Nb Au Au Nb Au Au Nb Au Au Nb Au Au Nb Au Au Nb Au Au Nb Au Au Nb Au Au Nb Au Au Nb Au Au Nb Au Au Nb Au Au Nb Au Au Nb Au Au Nb Au Au Nb Au Au Nb Au Au Nb Au Au Nb Au Au Nb Au Au Nb Au Au Nb Au Au Nb Cu Cu Al Al Al Cu Cu Al Cu Al Cu Cu Al Al Al Cu Cu Al Cu Al Cu Cu Al Al Al Cu Cu Al Cu Al Cu Cu Al Al Al Cu Cu Al Cu Al Cu Cu Al Al Al Cu Cu Al Cu Al Cu Cu Al Al Al Cu Cu Al Cu Al Cu Cu Al Al Al Cu Cu Al Cu Al Cu Cu Al Al Al Cu Cu Al Cu Al Cu Cu Al Al Al Cu Cu Al Cu Al Cu Cu Al Al Al Cu Cu Al Cu Al Cu Cu Al Al Al Cu Cu Al Cu Al Cu Cu Al Al Al Cu Cu Al Cu Al Cu Cu Al Al Al Cu Cu Al Cu Al Cu Cu Al Al Al Cu Cu Al Cu Al Cu Cu Al Al Al Cu Cu Al Cu Al", "substrate_atoms": 81, "positions_from_the_learned_potential_A": [[-6.82, -9.3, 7.52], [-6.83, -6.98, 8.88], [-8.2, -9.3, 10.16], [-6.83, -6.97, 11.56], [-6.83, -4.65, 12.85], [-8.21, -6.96, 14.22], [-6.85, -9.23, 15.51], [-6.84, -7.02, 17.11], [-8.2, -9.38, 18.24], [-6.82, -4.65, 7.52], [-6.83, -2.33, 8.88], [-8.2, -4.65, 10.16], [-6.83, -2.32, 11.56], [-6.83, -0.0, 12.85], [-8.2, -2.33, 14.23], [-6.83, -4.64, 15.52], [-6.83, -2.29, 17.13], [-8.21, -4.7, 17.93], [-4.09, -9.3, 7.52], [-4.1, -6.98, 8.88], [-5.46, -9.3, 10.16], [-4.1, -6.97, 11.56], [-4.1, -4.65, 12.85], [-5.48, -6.96, 14.21], [-4.11, -9.28, 15.47], [-4.11, -6.99, 16.96], [-5.45, -9.42, 18.03], [-4.09, -4.65, 7.52], [-4.1, -2.33, 8.88], [-5.46, -4.65, 10.16], [-4.1, -2.32, 11.56], [-4.1, -0.0, 12.85], [-5.47, -2.33, 14.22], [-4.11, -4.63, 15.52], [-4.09, -2.31, 17.08], [-5.46, -4.67, 18.05], [-6.82, -13.95, 7.52], [-6.83, -11.63, 8.88], [-8.2, -13.95, 10.16], [-6.83, -11.62, 11.56], [-6.83, -9.3, 12.85], [-8.21, -11.63, 14.2], [-4.09, -0.04, 15.49], [-6.85, -11.58, 16.85], [-8.18, -13.85, 17.95], [-9.56, -9.3, 7.52], [-9.56, -6.98, 8.88], [-2.73, -9.3, 10.16], [-1.37, -6.97, 11.56], [-1.37, -4.65, 12.85], [-2.74, -6.96, 14.21], [-9.56, -9.29, 15.5], [-9.57, -7.03, 17.02], [-2.77, -9.35, 17.94], [-1.36, -4.65, 7.52], [-1.36, -2.33, 8.88], [-2.73, -4.65, 10.16], [-1.37, -2.32, 11.56], [-1.37, -0.0, 12.85], [-2.74, -2.33, 14.22], [-1.38, -4.61, 15.52], [-1.37, -2.29, 17.22], [-2.75, -4.73, 18.08], [-4.09, -13.95, 7.52], [-4.1, -11.63, 8.88], [-5.46, -13.95, 10.16], [-4.1, -11.62, 11.56], [-4.1, -9.3, 12.85], [-5.47, -11.63, 14.19], [-1.36, -0.08, 15.53], [-4.09, -11.63, 16.85], [-5.48, -13.76, 18.05], [-9.56, -13.95, 7.52], [-9.56, -11.63, 8.88], [-10.93, -13.95, 10.16], [-9.57, -11.62, 11.56], [-9.57, -9.3, 12.85], [-2.73, -11.63, 14.2], [-6.85, -0.04, 15.52], [-9.57, -11.61, 16.94], [-2.72, -13.81, 18.19], [-5.78, -2.31, 35.68], [-8.29, -2.06, 35.61], [-4.25, -0.75, 34.45], [-6.93, -0.68, 34.32], [-7.02, -3.57, 34.0], [-8.45, -13.41, 32.7], [-5.48, -2.0, 32.67], [-1.14, -3.15, 31.4], [-6.97, -3.52, 31.36], [-7.34, -1.11, 31.36], [-8.48, -13.44, 30.08], [-5.5, -2.02, 30.0], [-6.93, -3.51, 28.76], [-4.21, -0.71, 28.51], [-6.95, -0.7, 28.27], [-8.38, -2.19, 27.03], [-8.14, -4.71, 26.95], [-6.56, -3.1, 25.66], [-6.92, -0.68, 25.64], [-4.55, -1.05, 25.63], [-8.42, -2.22, 24.28], [-8.17, -4.75, 24.28], [-6.87, -0.61, 23.12], [-6.89, -3.53, 22.73], [-4.13, -0.65, 22.62], [-5.54, -2.12, 21.46], [-8.07, -1.85, 21.4], [-6.47, -0.22, 20.33], [-9.54, -11.76, 19.66], [-6.98, -3.22, 19.76], [-8.51, -7.89, 35.68], [-2.82, -7.64, 35.61], [-6.98, -6.33, 34.45], [-1.46, -6.27, 34.32], [-9.76, -9.15, 34.0], [-8.45, -5.04, 32.7], [-8.21, -7.58, 32.67], [-3.87, -8.73, 31.4], [-9.71, -9.1, 31.36], [-1.87, -6.69, 31.36], [-8.48, -5.07, 30.08], [-8.24, -7.6, 30.0], [-9.67, -9.09, 28.76], [-6.94, -6.29, 28.51], [-1.49, -6.28, 28.27], [-2.92, -7.77, 27.03], [-2.67, -10.29, 26.95], [-9.29, -8.68, 25.66], [-1.45, -6.26, 25.64], [-7.28, -6.63, 25.63], [-2.95, -7.76, 24.32], [-2.7, -10.35, 24.31], [-1.41, -6.16, 23.03], [-9.56, -9.01, 22.91], [-6.87, -6.25, 22.5], [-8.37, -7.7, 21.36], [-2.66, -7.47, 21.45], [-1.27, -6.42, 19.64], [-1.27, -3.51, 19.97], [-9.98, -9.41, 20.33], [-3.04, -13.47, 35.68], [-5.56, -13.22, 35.61], [-9.72, -11.92, 34.45], [-4.19, -11.85, 34.32], [-1.56, -0.78, 34.0], [-2.99, -10.62, 32.7], [-2.75, -13.16, 32.67], [-3.87, -0.36, 31.4], [-1.5, -0.73, 31.36], [-4.6, -12.27, 31.36], [-3.01, -10.65, 30.08], [-2.77, -13.18, 30.0], [-1.47, -0.72, 28.76], [-9.68, -11.87, 28.51], [-4.22, -11.86, 28.27], [-5.65, -13.35, 27.03], [-2.67, -1.92, 26.95], [-1.09, -0.31, 25.66], [-4.18, -11.84, 25.64], [-10.01, -12.21, 25.63], [-5.68, -13.37, 24.37], [-2.7, -1.97, 24.27], [-4.14, -11.81, 23.04], [-1.42, -0.58, 22.81], [-9.63, -11.78, 22.47], [-2.92, -13.18, 21.21], [-5.34, -12.97, 21.16], [-3.94, -11.5, 19.56], [-4.1, -9.01, 20.22], [-1.7, -1.12, 20.09], [-3.04, -5.1, 35.68], [-5.56, -4.85, 35.61], [-1.52, -3.54, 34.45], [-4.19, -3.48, 34.32], [-4.29, -6.36, 34.0], [-2.99, -2.25, 32.7], [-2.75, -4.79, 32.67], [-6.61, -5.94, 31.4], [-4.24, -6.31, 31.36], [-4.6, -3.9, 31.36], [-3.01, -2.28, 30.08], [-2.77, -4.81, 30.0], [-4.2, -6.3, 28.76], [-1.48, -3.5, 28.51], [-4.22, -3.49, 28.27], [-5.65, -4.98, 27.03], [-5.41, -7.5, 26.95], [-3.82, -5.89, 25.66], [-4.18, -3.47, 25.64], [-1.81, -3.84, 25.63], [-5.7, -5.02, 24.35], [-5.44, -7.52, 24.28], [-4.15, -3.48, 23.01], [-4.19, -6.17, 22.74], [-1.49, -3.43, 22.51], [-2.85, -4.97, 21.12], [-5.34, -4.67, 21.04], [-3.9, -2.94, 19.77], [-4.11, -0.56, 20.15], [-4.3, -6.67, 19.64], [-5.78, -10.68, 35.68], [-8.29, -10.43, 35.61], [-4.25, -9.13, 34.45], [-6.93, -9.06, 34.32], [-7.02, -11.94, 34.0], [-5.72, -7.83, 32.7], [-5.48, -10.37, 32.67], [-9.34, -11.52, 31.4], [-6.97, -11.89, 31.36], [-7.34, -9.48, 31.36], [-5.74, -7.86, 30.08], [-5.5, -10.39, 30.0], [-6.93, -11.88, 28.76], [-4.21, -9.08, 28.51], [-6.95, -9.07, 28.27], [-8.38, -10.56, 27.03], [-8.14, -13.08, 26.95], [-6.56, -11.47, 25.66], [-6.92, -9.05, 25.64], [-4.55, -9.42, 25.63], [-8.42, -10.61, 24.34], [-8.16, -13.09, 24.31], [-6.87, -9.05, 23.09], [-6.9, -11.87, 22.74], [-4.17, -9.07, 22.66], [-5.55, -10.54, 21.35], [-8.03, -10.29, 21.24], [-6.46, -8.51, 20.29], [-6.96, -6.13, 19.86], [-6.97, -11.81, 19.55]], "relaxed_positions_A": [[-6.82, -9.3, 7.52], [-6.83, -6.98, 8.88], [-8.2, -9.3, 10.16], [-6.83, -6.97, 11.56], [-6.83, -4.65, 12.85], [-8.2, -6.97, 14.26], [-6.85, -9.3, 15.52], [-6.84, -7.01, 17.03], [-8.21, -9.32, 18.32], [-6.82, -4.65, 7.52], [-6.83, -2.33, 8.88], [-8.2, -4.65, 10.16], [-6.83, -2.32, 11.56], [-6.83, 0.0, 12.85], [-8.19, -2.33, 14.25], [-6.83, -4.66, 15.5], [-6.84, -2.3, 16.97], [-8.2, -4.69, 17.97], [-4.09, -9.3, 7.52], [-4.1, -6.98, 8.88], [-5.46, -9.3, 10.16], [-4.1, -6.97, 11.56], [-4.1, -4.65, 12.85], [-5.47, -6.98, 14.25], [-4.11, -9.3, 15.48], [-4.11, -6.99, 16.95], [-5.45, -9.32, 18.05], [-4.09, -4.65, 7.52], [-4.1, -2.33, 8.88], [-5.46, -4.65, 10.16], [-4.1, -2.32, 11.56], [-4.1, 0.0, 12.85], [-5.47, -2.33, 14.25], [-4.1, -4.64, 15.52], [-4.09, -2.33, 17.02], [-5.48, -4.67, 18.08], [-6.82, -13.95, 7.52], [-6.83, -11.63, 8.88], [-8.2, -13.95, 10.16], [-6.83, -11.62, 11.56], [-6.83, -9.3, 12.85], [-8.2, -11.63, 14.25], [-4.09, -0.01, 15.51], [-6.84, -11.6, 16.96], [-8.21, -13.95, 18.01], [-9.56, -9.3, 7.52], [-9.56, -6.98, 8.88], [-2.73, -9.3, 10.16], [-1.37, -6.97, 11.56], [-1.37, -4.65, 12.85], [-2.73, -6.97, 14.24], [-9.55, -9.31, 15.51], [-9.57, -7.03, 17.0], [-2.76, -9.3, 18.0], [-1.36, -4.65, 7.52], [-1.36, -2.33, 8.88], [-2.73, -4.65, 10.16], [-1.37, -2.32, 11.56], [-1.37, 0.0, 12.85], [-2.73, -2.32, 14.26], [-1.38, -4.64, 15.52], [-1.38, -2.31, 17.07], [-2.73, -4.72, 18.11], [-4.09, -13.95, 7.52], [-4.1, -11.63, 8.88], [-5.46, -13.95, 10.16], [-4.1, -11.62, 11.56], [-4.1, -9.3, 12.85], [-5.47, -11.63, 14.24], [-1.35, -0.02, 15.53], [-4.09, -11.62, 16.93], [-5.47, -13.86, 18.09], [-9.56, -13.95, 7.52], [-9.56, -11.63, 8.88], [-10.93, -13.95, 10.16], [-9.57, -11.62, 11.56], [-9.57, -9.3, 12.85], [-2.73, -11.64, 14.25], [-6.84, 0.01, 15.52], [-9.57, -11.62, 17.0], [-2.73, -13.92, 18.26], [-5.76, -2.29, 35.8], [-8.28, -2.05, 35.73], [-4.24, -0.74, 34.57], [-6.91, -0.67, 34.44], [-7.01, -3.56, 34.12], [-8.44, -13.4, 32.81], [-5.46, -1.99, 32.79], [-1.12, -3.14, 31.52], [-6.96, -3.51, 31.48], [-7.32, -1.1, 31.48], [-8.46, -13.43, 30.2], [-5.49, -2.0, 30.12], [-6.92, -3.5, 28.88], [-4.19, -0.69, 28.63], [-6.94, -0.68, 28.39], [-8.37, -2.17, 27.15], [-8.12, -4.7, 27.07], [-6.54, -3.08, 25.78], [-6.9, -0.67, 25.76], [-4.53, -1.04, 25.75], [-8.4, -2.21, 24.39], [-8.18, -4.75, 24.35], [-6.84, -0.65, 23.2], [-6.89, -3.55, 22.78], [-4.12, -0.65, 22.71], [-5.52, -2.14, 21.48], [-8.07, -1.85, 21.45], [-6.45, -0.16, 20.44], [-9.55, -11.77, 19.66], [-6.98, -2.86, 19.56], [-8.5, -7.87, 35.8], [-2.81, -7.63, 35.73], [-6.97, -6.32, 34.57], [-1.44, -6.25, 34.44], [-9.74, -9.14, 34.12], [-8.44, -5.02, 32.81], [-8.2, -7.57, 32.79], [-3.86, -8.72, 31.52], [-9.69, -9.09, 31.48], [-1.86, -6.68, 31.48], [-8.46, -5.06, 30.2], [-8.22, -7.58, 30.12], [-9.65, -9.08, 28.88], [-6.93, -6.27, 28.63], [-1.47, -6.27, 28.39], [-2.9, -7.76, 27.15], [-2.66, -10.28, 27.07], [-9.27, -8.67, 25.78], [-1.43, -6.25, 25.76], [-7.26, -6.62, 25.75], [-2.94, -7.74, 24.42], [-2.7, -10.34, 24.41], [-1.4, -6.18, 23.07], [-9.56, -9.01, 23.0], [-6.87, -6.24, 22.5], [-8.37, -7.73, 21.39], [-2.68, -7.46, 21.45], [-1.26, -6.44, 19.66], [-1.24, -3.48, 20.01], [-10.01, -9.47, 20.42], [-3.03, -13.46, 35.8], [-5.54, -13.21, 35.73], [-9.7, -11.9, 34.57], [-4.18, -11.83, 34.44], [-1.54, -0.77, 34.12], [-2.97, -10.6, 32.81], [-2.73, -13.15, 32.79], [-3.86, -0.35, 31.52], [-1.49, -0.72, 31.48], [-4.59, -12.26, 31.48], [-3.0, -10.64, 30.2], [-2.75, -13.16, 30.12], [-1.45, -0.71, 28.88], [-9.66, -11.85, 28.63], [-4.2, -11.85, 28.39], [-5.63, -13.34, 27.15], [-2.66, -1.91, 27.07], [-1.07, -0.29, 25.78], [-4.17, -11.83, 25.76], [-10.0, -12.2, 25.75], [-5.67, -13.36, 24.5], [-2.7, -1.99, 24.35], [-4.14, -11.8, 23.14], [-1.4, -0.56, 22.92], [-9.62, -11.78, 22.59], [-2.93, -13.14, 21.29], [-5.34, -12.96, 21.25], [-3.97, -11.54, 19.58], [-4.11, -9.04, 20.26], [-1.73, -1.08, 20.22], [-3.03, -5.08, 35.8], [-5.54, -4.84, 35.73], [-1.5, -3.53, 34.57], [-4.18, -3.46, 34.44], [-4.28, -6.35, 34.12], [-2.97, -2.23, 32.81], [-2.73, -4.78, 32.79], [-6.59, -5.93, 31.52], [-4.22, -6.3, 31.48], [-4.59, -3.89, 31.48], [-3.0, -2.27, 30.2], [-2.75, -4.79, 30.12], [-4.19, -6.29, 28.88], [-1.46, -3.48, 28.63], [-4.2, -3.48, 28.39], [-5.63, -4.96, 27.15], [-5.39, -7.49, 27.07], [-3.81, -5.88, 25.78], [-4.17, -3.46, 25.76], [-1.8, -3.83, 25.75], [-5.68, -5.01, 24.47], [-5.44, -7.52, 24.35], [-4.17, -3.48, 23.07], [-4.21, -6.15, 22.79], [-1.48, -3.42, 22.57], [-2.89, -4.94, 21.13], [-5.42, -4.64, 20.94], [-3.89, -2.87, 19.72], [-4.12, -0.51, 20.25], [-4.31, -6.67, 19.65], [-5.76, -10.66, 35.8], [-8.28, -10.42, 35.73], [-4.24, -9.11, 34.57], [-6.91, -9.04, 34.44], [-7.01, -11.93, 34.12], [-5.71, -7.81, 32.81], [-5.46, -10.36, 32.79], [-9.33, -11.51, 31.52], [-6.96, -11.88, 31.48], [-7.32, -9.47, 31.48], [-5.73, -7.85, 30.2], [-5.49, -10.37, 30.12], [-6.92, -11.87, 28.88], [-4.19, -9.06, 28.63], [-6.94, -9.06, 28.39], [-8.37, -10.55, 27.15], [-8.12, -13.07, 27.07], [-6.54, -11.46, 25.78], [-6.9, -9.04, 25.76], [-4.53, -9.41, 25.75], [-8.4, -10.6, 24.48], [-8.16, -13.1, 24.41], [-6.87, -9.06, 23.16], [-6.9, -11.85, 22.85], [-4.16, -9.05, 22.73], [-5.54, -10.56, 21.43], [-8.03, -10.34, 21.24], [-6.44, -8.58, 20.39], [-6.94, -6.26, 19.81], [-6.95, -11.84, 19.59]], "largest_force_eV_per_A": 0.04}, "run_times": ["structure search with the learned potential PET-MAD and D3 (231 atoms): 849 s on 16 vCPUs (AMD EPYC).", "r²SCAN+rVV10 relaxation of a slab in our DFT code, 7 runs (81 to 231 atoms): 80 to 1,207 s each on 16 vCPUs (AMD EPYC).", "r²SCAN+rVV10 single point of a slab in our DFT code, 7 runs (81 to 231 atoms): 37 to 957 s each on 16 vCPUs (AMD EPYC, Intel Xeon)."]}